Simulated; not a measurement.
{"formula": "NiCuZn2", "space_group": "P4/mmm", "property": "plasma frequency and Fermi velocity", "method": {"name": "r²SCAN", "program": "The DFT code and BoltzTraP2 26.3.1", "known_error": "In our tests on 28 metals, its plasma frequencies missed the measured ones by 13% in the median and were mostly too high, most of all in the magnets Fe and FeSn, at 1.7 and 2.6 times the measured."}, "notes": ["BoltzTraP2 interpolated the bands from 360 irreducible k-points. The sums over the Fermi surface are at 300 K, without spin–orbit coupling. The plasma frequency is Drude's, unscreened. All electrons are taken to have one mean free path λ, which isn't calculated. Correlations that make electrons heavier are left out."], "values": {"plasma_frequency_eV": 7.39, "rms_fermi_velocity_1e5_m_per_s": 7.95, "resistivity_times_mean_free_path_1e-16_ohm_m2": 8.23, "lowest_plasma_frequency_eV": 6.6, "highest_plasma_frequency_eV": 8.75, "resistivity_times_mean_free_path_along_best_axis_1e-16_ohm_m2": 6.64, "resistivity_times_mean_free_path_along_worst_axis_1e-16_ohm_m2": 9.35}, "structure": {"cell": {"a": 2.671, "c": 6.743}, "sites": [["Ni", "1a", 0, 0, 0], ["Cu", "1b", 0, 0, 0.5], ["Zn", "2h", 0.5, 0.5, 0.2404]], "relaxed_in": "r²SCAN", "starting_structure": "a calculated one from the Materials Project"}, "ground_state": {"method": "r²SCAN", "program": "dft", "energy_above_hull_meV_per_atom": 9, "magnetic_order": "none"}, "notes_on_the_results": {"notes": ["The plasma frequency is 6.60 eV in the ab plane and 8.75 along c, with a root mean square of 7.39. On their own k-mesh, these sums have 0.40 states per eV and atom at the Fermi level.", "The resistivity times λ is 9.35 × 10⁻¹⁶ Ω m² in the ab plane and 6.64 along c, with a harmonic mean of 8.23."]}, "run_times": {"this_property": ["r²SCAN single point with band energies, 3 runs (4 atoms, 968 k-points): from 11 s (bands at 147 k-points) to 13 s (bands at 320 k-points) on 4 vCPUs (AMD EPYC), summing to 35 s.", "BoltzTraP2, band interpolation and Boltzmann transport, 2 runs (4 atoms, 5 bands): 9 s (147 irreducible k-points) and 12 s (360 irreducible k-points) on 4 vCPUs (AMD EPYC).", "Together these used 3.7 vCPU-minutes."]}}